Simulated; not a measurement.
{"formula": "C8H8N2S", "space_group": "P-1", "property": "orbital make-up of the electronic states", "method": {"name": "r²SCAN+rVV10, with Löwdin's projections of the states", "program": "our DFT code", "known_error": "In our tests on 61 crystals, our DFT code and VASP agreed within 0.05 eV on a centre and 1 point on a share nine times in ten, but another choice of orbitals often changes a share by 10 to 60% of itself, and typically moves a centre by 0.1 eV, or by 0.3 for an early metal's d and 0.7 for a metal's p."}, "notes": ["Our DFT code projects the states on free atoms' orbitals, made orthogonal by Löwdin's method, and our own script averages over energy, so counts and shares are approximate.", "A shell's centre is the mean energy of the middle 80% of its filled states, over all its element's atoms, and its marks are the means around their 10% and 90% points. Its count includes its share of the bonds, so a formally empty shell has one too.", "What a shell has below the lowest energy that is counted, as in the 2s bands of N, O and F, is left out, so its count can be short.", "Energies are from the valence-band top, and states are counted down to −12 eV. A shell may have gaps between its marks, so its centre is a mean and needn't be a level. Weight in a distant band can pull a mark far out, and the centre too.", "The shares of the highest filled and the lowest empty state are means over any states that are degenerate with them. Those within 0.3 eV can differ, since a flatter band nearby can outweigh that state.", "The rest of the states lies in shells that aren't named, such as most elements' outer s, or in no orbital, as between the atoms.", "The remaining notes are on the crystal's structure and ground state.", "In a crystal of molecules, the gap in r²SCAN+rVV10 was typically 35 to 45% narrower than by G₀W₀ in our tests."], "structure": {"cell": {"a": 6.677, "b": 7.496, "c": 7.931, "alpha": 72.67, "beta": 80.84, "gamma": 90.18}, "sites": [["C", "2i", 0.0265, 0.3527, 0.2244], ["C", "2i", 0.0439, 0.6981, 0.5783], ["C", "2i", 0.0832, 0.1935, 0.5435], ["C", "2i", 0.1578, 0.8052, 0.2198], ["C", "2i", 0.2454, 0.8435, 0.0415], ["C", "2i", 0.2829, 0.6958, 0.3403], ["C", "2i", 0.2867, 0.1403, 0.4714], ["C", "2i", 0.4631, 0.6527, 0.251], ["H", "2i", 0.0438, 0.2268, 0.1816], ["H", "2i", 0.0837, 0.5614, 0.8456], ["H", "2i", 0.1748, 0.4287, 0.1854], ["H", "2i", 0.1884, 0.9279, 0.9242], ["H", "2i", 0.2779, 0.0718, 0.3687], ["H", "2i", 0.3516, 0.047, 0.5804], ["H", "2i", 0.3903, 0.2642, 0.4087], ["H", "2i", 0.416, 0.4285, 0.6931], ["N", "2i", 0.0262, 0.1403, 0.7178], ["N", "2i", 0.2219, 0.6443, 0.5212], ["S", "2i", 0.4729, 0.7447, 0.0264]], "relaxed_in": "r²SCAN+rVV10", "starting_structure": "a measured one from the Crystallography Open Database"}, "values": {"filled_shells": {"C 2p": {"electrons_per_atom": 2.8, "centre_eV": -4.96, "lower_mark_eV": -9.1, "upper_mark_eV": -0.8}, "H 1s": {"electrons_per_atom": 0.7, "centre_eV": -5.38, "lower_mark_eV": -9.4, "upper_mark_eV": -3.4}, "N 2p": {"electrons_per_atom": 3.5, "centre_eV": -3.83, "lower_mark_eV": -9.2, "upper_mark_eV": -0.5}, "S 3p": {"electrons_per_atom": 3.6, "centre_eV": -3.71, "lower_mark_eV": -7.0, "upper_mark_eV": -1.0}}, "shares_within_0.3_eV_of_the_valence_band_top_percent": {"C 2p": 79, "N 2p": 15, "S 3p": 2, "H 1s": 1, "the rest": 3}, "shares_within_0.3_eV_of_the_conduction_band_bottom_percent": {"C 2p": 44, "N 2p": 35, "S 3p": 15, "H 1s": 3, "the rest": 4}, "shares_of_the_highest_filled_state_percent": {"C 2p": 82, "N 2p": 12, "S 3p": 3, "H 1s": 1, "the rest": 2}, "shares_of_the_lowest_empty_state_percent": {"C 2p": 45, "N 2p": 34, "S 3p": 16, "H 1s": 2, "the rest": 3}}, "ground_state": {"method": "r²SCAN+rVV10", "program": "our DFT code", "energy_above_hull_meV_per_atom": 224, "magnetic_order": "none"}, "notes_on_the_results": {"notes": ["The remaining notes are on the crystal's structure and ground state.", "Its volume ends 8% smaller than in the measured structure from which it began. The calculation leaves out thermal and zero-point expansion."]}, "run_times": {"this_property": ["Our DFT code, r²SCAN+rVV10 single point with density of states (38 atoms, 4×4×4 k-mesh, 576-point k-mesh for the density of states): 2.8 min on 16 vCPUs (Intel Xeon)."]}}